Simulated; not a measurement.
{"formula": "TlY3O6", "space_group": "R-3", "property": "band gap", "method": {"name": "HSE06, without phonons or spin–orbit coupling, but for the values that name the coupling", "program": "dft", "known_error": "In our tests on 150 semiconductors to which it gave 1 to 4 eV, HSE06 missed the measured gap by 0.3 eV on average, and was up to about 1 eV too narrow in ionic ones."}, "notes": ["The change that spin–orbit coupling makes to the gap is from HSE06 made self-consistent with it.", "Coordinates of k are in the reciprocal axes of the conventional cell."], "structure": {"cell": {"a": 9.609, "c": 11.24}, "sites": [["Tl", "3a", 0, 0, 0], ["Tl", "3b", 0, 0, 0.5], ["Y", "18f", 0.0402, 0.2657, 0.2076], ["O", "18f", 0.0253, 0.2206, 0.4023], ["O", "18f", 0.0284, 0.1887, 0.8683]], "relaxed_in": "r²SCAN", "starting_structure": "a calculated one from the Alexandria database"}, "values": {"band_gap_eV": 3.68, "gap_type": "indirect", "valence_top_at": "zone-boundary point k = (0.5, 0.5, 0)", "conduction_bottom_at": "Γ", "least_direct_gap_eV": 3.77, "least_direct_gap_at": "Γ", "band_gap_with_spin_orbit_eV": 3.67, "least_direct_gap_with_spin_orbit_eV": 3.76}, "ground_state": {"method": "r²SCAN", "program": "dft", "energy_above_hull_meV_per_atom": 30, "band_gap_eV": 2.74, "band_gap_with_spin_orbit_eV": 2.73, "magnetic_order": "none"}, "run_times": {"this_property": ["HSE06 single point (20 atoms, 32 k-points): 15 s on 16 vCPUs (AMD EPYC).", "HSE06 single point with band energies (20 atoms, 3×3×3 k-mesh, bands at 1 k-point): 27 s on 16 vCPUs (Intel Xeon).", "HSE06+SOC single point with band energies (20 atoms, 3×3×3 k-mesh, bands at 1 k-point): 71 s on 32 vCPUs (AMD EPYC).", "Together these used 49 vCPU-minutes."]}}